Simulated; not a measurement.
{"title": "The binding of Ti–N pairs in Cu", "host": {"structure": "face-centred cubic", "space_group": "Fm-3m (225)", "sites_in_the_supercell": 108, "its_shortest_side_Å": 10.7}, "method": "Plane-wave PAW DFT in VASP 6.6.1, at 0 K and with no zero-point energy, in one periodic supercell of the ideal crystal. The learned potential PET-MAD proposed starts, and r²SCAN relaxed them. PBEsol and RPBE are single points on those structures, scaled to each one's own volume, and might themselves prefer others. All three share r²SCAN's corrections for a denser k-mesh and for elastic images. Relaxations were at a fixed lattice, at 420 eV on a 2×2×2 shifted mesh. The pairs' began shaken, and any symmetry that they nearly ended with was then made exact. The guests' values are from final single points at 500 eV, on a 4×4×4 shifted mesh, with Gaussian smearing of 0.2 eV extrapolated to none. The denser mesh is 6×6×6 shifted, with r²SCAN's density held, so VASP warns of its stress and forces, which aren't used. The potential relaxed 33 placings of the pair, and r²SCAN 2 of those: the nearest few, and the potential's lowest. So a lower form, or a bound one further apart, can have been missed. Sites are compared without the correction for images, with a replaced atom going to the bulk. Alone, Ti was relaxed with spin. No lone moment over 0.15 μB lasted, and the pairs ran without spin. A run with spin began with a few cycles of PBEsol+U, which aren't meant to converge, so that its moments started full. No value has a U.", "definitions": "A binding energy is the total energy of the two lone guests' cells, less that of the pair's cell and the perfect one, so it's positive where they attract. It's corrected for each cell's elastic energy with its periodic images, by point dipoles in an anisotropic continuum, from r²SCAN's stresses and stiffness in all three methods. Each guest is on the site that r²SCAN found lowest for it alone, of those listed as tried, and may shift in a pair. Only the lowest place of each sort is given, and another, such as a second kind of void, can lie within 0.03 eV. The host lacks only the atoms that the guests replace. No further vacancy, antisite or third guest takes part, and nothing precipitates, though any of those may lie far lower. Spins are collinear, with no spin–orbit coupling. A relaxation volume is that by which the free crystal would swell, and a moment is that in the atom's own sphere. A guest's neighbours are the host's atoms up to 0.35 Å beyond its nearest. A lone guest's offset of under 0.1 Å from its site may only be left from a shaken start.", "lab_check": "Pairs of a substitutional and an interstitial guest missed our mark against measurements. For O with Ti, V and Ta in Nb, r²SCAN binds too weakly by 0.19, 0.14 and 0.24 eV (27, 25 and 80%), so its mean error is 37% of their mean binding, where the mark was 30%. The signs and the order are right. Those measurements (Lauf and Altstetter, Acta Metall. 27, 1979) rest on a model of trapping in alloys of a few per cent. No other host, and no interstitial but O, was checked.", "known_errors": "The cell's size is probably the largest error. Going from 108 to 256 atoms moved r²SCAN's binding energy of the closest pair by 0.004 eV (2%) for Al–Al in Cu and 0.005 (10%) for Cu–Cu in Al, but by 0.08 (48%) for Ti–O in Al, whose greatest fell by 0.06 (60%). So one of under about 0.1 eV may be the cell's, even where the methods agree. Relaxing at the coarser settings can leave 0.02 eV, which is 20% of a weak binding of 0.1 eV. In five cases, denser meshes moved r²SCAN's by up to 0.024 eV (at most 14% of a case's largest), and the other two methods', with the shared correction, by up to 0.04 (at most 42%). In two, a higher cutoff with harder datasets moved them by up to 0.008 eV (5%). Those tests moved a lone guest's relaxation volume by up to 1.3 Å³ (20%). A harder search with the same potential, from another seed, found no lower pair in 6 of 6 cases. All these tests were in Al or Cu, but for one of the self-consistent mesh in Mo. Halving the smearing moves a binding energy by 0.005 eV on average (5% of a weak one), and by up to 0.025. No second code has repeated these values.", "host's_volume_per_atom_Å³": {"r²SCAN": 11.39, "PBEsol": 11.31, "RPBE": 12.41}, "lone_guests_in_r²SCAN": {"Ti": {"site": "in place of Cu", "neighbours_Å": "12 Cu at 2.57", "off_its_site_Å": 0.0, "Bader_charge": 1.39, "moment_μB": 0.0, "relaxation_volume_Å³": 5.2, "principal_elastic_dipoles_eV": [5.3, 5.3, 5.3]}, "N": {"site": "between the sites", "other_sites_tried_eV_above_it": {"off-centre in a vacancy of Cu": 0.79}, "neighbours_Å": "6 Cu at 1.92", "Bader_charge": -1.2, "relaxation_volume_Å³": 10.0, "principal_elastic_dipoles_eV": [10.2, 10.2, 10.2]}}, "pairs": [{"distance_Å": 1.83, "binding_energy_eV": {"r²SCAN": 1.474, "PBEsol": 1.411, "RPBE": 1.453}, "of_which_the_corrections_eV": {"for_images": 0.024, "to_the_densest_mesh": -0.053}, "r²SCAN": {"shared_neighbours": 4, "change_in_relaxation_volume_Å³": 0.0, "host's_largest_move_Å": 0.17, "Ti": {"neighbours_Å": "4 Cu at 2.54, 4 Cu at 2.61, 4 Cu at 2.73", "off_its_site_Å": 0.09, "Bader_charge": 1.49}, "N": {"neighbours_Å": "1 Cu at 1.94, 4 Cu at 1.95", "Bader_charge": -1.31}}}, {"distance_Å": 4.09, "binding_energy_eV": {"r²SCAN": 0.017, "PBEsol": 0.009, "RPBE": 0.023}, "of_which_the_corrections_eV": {"for_images": 0.019, "to_the_densest_mesh": -0.031}, "r²SCAN": {"shared_neighbours": 1, "host's_largest_move_Å": 0.17, "Ti": {"neighbours_Å": "1 Cu at 2.53, 1 Cu at 2.54, 2 Cu at 2.56, 4 Cu at 2.57, 4 Cu at 2.59", "off_its_site_Å": 0.04, "Bader_charge": 1.39}, "N": {"neighbours_Å": "2 Cu at 1.90, 3 Cu at 1.92, 1 Cu at 1.93", "Bader_charge": -1.21}}}], "greatest_binding_energy_of_these_eV": {"r²SCAN": 1.474, "PBEsol": 1.411, "RPBE": 1.453}, "the_methods'_agreement": {"the_closest_form": "attracts in r²SCAN, PBEsol and RPBE", "each_method's_lowest_form": "attracts in r²SCAN, PBEsol and RPBE", "methods_that_prefer_another_form_than_r²SCAN's_by_over_0.02_eV": "none"}, "pairing_constant": {"about": "The number of pairs over the product of the lone guests' numbers, all three counted per host atom, in a dilute solution at equilibrium. It's summed over the listed forms that bind, each by its number of orientations, and has no vibrational or magnetic entropy, so it's good only to an order of magnitude at best. It's less sure where a lone guest rattles on its site, as F does in Cu, whose 24 orientations could as well count as one. The guests may not move fast enough to reach it.", "log10_at_100_°C": {"r²SCAN": 20.7, "PBEsol": 19.8, "RPBE": 20.4}, "log10_at_400_°C": {"r²SCAN": 11.8, "PBEsol": 11.3, "RPBE": 11.7}}, "atoms_near_r²SCAN's_lowest_pair_Å": "Ti 0.00 0.00 0.00; N 0.00 0.00 1.83; Cu 0.00 0.00 3.77; Cu 1.95 0.00 1.91; Cu -1.95 0.00 1.91; Cu 0.00 1.95 1.91; Cu 0.00 -1.95 1.91; Cu 1.85 0.00 -1.74; Cu -1.85 0.00 -1.74; Cu 0.00 1.85 -1.74; Cu 0.00 -1.85 -1.74; Cu 1.85 1.85 0.05; Cu -1.85 1.85 0.05; Cu 1.85 -1.85 0.05; Cu -1.85 -1.85 0.05; Cu 1.82 1.82 3.69; Cu -1.82 1.82 3.69; Cu 1.82 -1.82 3.69; Cu -1.82 -1.82 3.69", "doubts": ["Some of these results are doubtful; see the notes after them."], "notes_on_the_results": {"doubts": ["At 4.09 Å, the correction to the densest mesh is over half the size of r²SCAN's binding energy, and a denser one could change it again. The methods share that correction, so their agreement doesn't test it."]}, "run_times": ["a reference's energy against its size, by r²SCAN in VASP (1 atoms): 138 s on 32 vCPUs (AMD EPYC).", "a reference's energy against its size, by PBEsol in VASP (1 atoms): 50 s on 32 vCPUs (AMD EPYC).", "a reference's energy against its size, by RPBE in VASP (1 atoms): 55 s on 32 vCPUs (AMD EPYC).", "a relaxation by r²SCAN at the quick settings, in VASP, 8 runs (108 to 109 atoms): 539 to 2,230 s each on 32 vCPUs (AMD EPYC, Intel Xeon).", "the strained host, for its stiffness, by r²SCAN in VASP, 6 runs (1 atoms): 391 to 592 s each on 32 vCPUs (AMD EPYC).", "tests of the perfect cell for a distortion and a moment, by r²SCAN in VASP (108 atoms): 4,659 s on 32 vCPUs (AMD EPYC).", "a single point by r²SCAN at the final settings, and on a denser mesh with its density held, in VASP, 6 runs (108 to 109 atoms): 1,331 to 9,781 s each on 32 vCPUs (AMD EPYC).", "a search with the learned potential PET-MAD, 6 runs: 26 to 166 s each on 8 vCPUs (AMD EPYC, Intel Xeon).", "a single point by PBEsol at the final settings, in VASP, 5 runs (108 to 109 atoms): 366 to 2,561 s each on 32 vCPUs (AMD EPYC, Intel Xeon).", "a single point by RPBE at the final settings, in VASP, 5 runs (108 to 109 atoms): 449 to 2,143 s each on 32 vCPUs (AMD EPYC, Intel Xeon)."]}